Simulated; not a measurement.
{"formula": "Cu3SeS", "space_group": "Ama2", "property": "electric field gradients and quadrupole couplings", "method": {"name": "r²SCAN", "program": "dft", "known_error": "In our tests on 74 crystals, 83 quadrupole couplings of various elements lay typically 10% from the measured ones, and within 25% four times in five, though small ones can be far off."}, "notes": ["The gradients are for atoms at rest. Vzz is the tensor's principal value of largest size. A coupling is the size of eQVzz/h, for the isotope's tabulated quadrupole moment Q (Stone, IAEA, INDC(NDS)-0833, 2021). A site's number counts its element's sites in the structure's order."], "caution": "Some of these results are doubtful; see the notes after them.", "structure": {"cell": {"a": 3.93, "b": 18.682, "c": 5.589}, "sites": [["Cu", "4b", 0.25, 0.0373, 0], ["Cu", "4b", 0.25, 0.3073, 0.2655], ["Cu", "4b", 0.25, 0.3501, 0.8391], ["Se", "4b", 0.25, 0.2017, 0.5063], ["S", "4b", 0.25, 0.4089, 0.4998]], "relaxed_in": "r²SCAN", "starting_structure": "a calculated one from the Alexandria database"}, "values": {"sites": {"Cu1": {"Vzz_1e21_V_per_m2": -5.32, "asymmetry": 0.79, "Vzz_axis": "along a", "isotope": "63Cu", "quadrupole_coupling_size_MHz": 28.3, "highest_NQR_line_MHz": 15.5}, "Cu2": {"Vzz_1e21_V_per_m2": 3.1, "asymmetry": 0.86, "Vzz_axis": "along a", "isotope": "63Cu", "quadrupole_coupling_size_MHz": 16.5, "highest_NQR_line_MHz": 9.21}, "Cu3": {"Vzz_1e21_V_per_m2": -4.27, "asymmetry": 0.88, "Vzz_axis": "towards a neighbouring S", "isotope": "63Cu", "quadrupole_coupling_size_MHz": 22.7, "highest_NQR_line_MHz": 12.7}, "Se": {"Vzz_1e21_V_per_m2": 10.2, "asymmetry": 0.68}, "S": {"Vzz_1e21_V_per_m2": -4.93, "asymmetry": 0.57, "isotope": "33S", "quadrupole_coupling_size_MHz": 8.28, "highest_NQR_line_MHz": 4.36}}}, "ground_state": {"method": "r²SCAN", "program": "dft", "energy_above_hull_meV_per_atom": 86, "magnetic_order": "none"}, "notes_on_the_results": {"notes": ["By Löwdin's projections, Cu1's d orbitals hold 9.74 electrons, and dxy + dx²−y² − (dxz + dyz)/2 − dz² is +0.10, with z along the axis of Vzz; Cu2's d orbitals hold 9.73 electrons, and dxy + dx²−y² − (dxz + dyz)/2 − dz² is +0.02, with z along the axis of Vzz; Cu3's d orbitals hold 9.74 electrons, and dxy + dx²−y² − (dxz + dyz)/2 − dz² is +0.07, with z along the axis of Vzz. These counts move charge from anions to cations, so they compare only between sites with like neighbours, and to about 0.03 electron. A positive imbalance makes Vzz more positive, but uneven p orbitals, which aren't counted, often outweigh it.", "At Se and S, a coarser mesh of k-points may change the gradient by up to a quarter, or by 0.04 × 10²¹ V/m² where it is small.", "Where the asymmetry is near 1, Vzz's sign and axis say little."]}, "run_times": {"this_property": ["r²SCAN single point with electric field gradients, 2 runs (10 atoms): 68 s (1,950 k-points) and 68 s (1,008 k-points) on 16 vCPUs (Intel Xeon).", "r²SCAN single point (10 atoms, 432 k-points): 2.0 min on 4 vCPUs (Intel Xeon).", "Together these used 44 vCPU-minutes."]}}